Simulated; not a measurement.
{"formula": "LiVO2(TeO3)", "space_group": "P2_12_12_1", "property": "point defect", "of": {"defect": "Co on Li's site"}, "method": {"name": "HSE06 supercell at one k-point, with the atoms held where r²SCAN left them after a search in PBEsol, and corrected for its size", "program": "VASP 6.6.1, with our DFT code for the band gap and the permittivities, and pydefect 0.10.1 for the correction", "known_error": "Twelve levels of V to Ni in five semiconductors, none an oxide or halide, lay 0.2 eV too near the valence band on average and up to 0.75."}, "notes": ["Charges from +4 to 0 were calculated, in a supercell of 64 atoms whose images lie 9.8 Å apart. There, at one mean-value k-point, away from Γ, VASP relaxed 28 defect structures with PBEsol, and then, with r²SCAN, the best at each charge that the defect held. A relaxation stops, often at its first step in the second functional, once it is predicted to gain under 4 meV more in the first or 8 meV in the second, and that gain is counted. One that runs out of steps may have up to 50 meV left. The size correction (after Kumagai and Oba) uses a static permittivity of 11 to 21 by axis.", "Only the nearest neighbours are listed, so longer bonds may be left out.", "In such a compound of V, HSE06's gap may be too wide as well as too narrow, and the levels' depths err with it.", "The remaining notes are on the crystal's structure and ground state.", "In a chromate or an alkali metal's vanadate, the gap in r²SCAN can be too wide, as four were by 15 to 23% in our tests."], "caution": "Some of these results are doubtful; see the notes after them.", "values": {"host_band_gap_eV": 4.02, "stable_charges": [4, 1, 0], "further_charges_may_be_stable": true, "transition_levels": [{"charges": "+4/+1", "above_valence_band_eV": 0.88, "below_conduction_band_eV": 3.14}, {"charges": "+1/0", "above_valence_band_eV": 2.39, "below_conduction_band_eV": 1.63}]}, "structure": {"cell": {"a": 5.132, "b": 8.331, "c": 9.577}, "sites": [["Li", "4a", 0.037, 0.1195, 0.0262], ["V", "4a", 0.0419, 0.4767, 0.1482], ["Te", "4a", 0.037, 0.1845, 0.6466], ["O", "4a", 0.1589, 0.508, 0.3094], ["O", "4a", 0.1647, 0.0238, 0.5312], ["O", "4a", 0.1843, 0.6758, 0.0811], ["O", "4a", 0.2156, 0.1006, 0.8077], ["O", "4a", 0.2124, 0.3244, 0.0897]], "relaxed_in": "r²SCAN", "starting_structure": "a calculated one from the Materials Project"}, "ground_state": {"method": "r²SCAN", "program": "our DFT code", "energy_above_hull_meV_per_atom": 0, "magnetic_order": "none"}, "notes_on_the_results": {"notes": ["VASP then ran HSE06 on five of the defect's structures and on the perfect cell, with the atoms held. Those are the states that were stable in r²SCAN or might become so, with any other spin that lay lowest in PBEsol but that neither of the two could hold, and the hybrid hasn't tested any other charge. The valence-band top is the perfect cell's highest level, moved by r²SCAN's step from its k-point to the true top, and the gap of 4.0 eV is HSE06's by our DFT code. These values leave out spin–orbit coupling, which hardly changes the ground state's gap.", "As the Fermi level rises through the gap, the defect's charge goes from +4 to +1, then 0. (+4/+1) lies 0.88 eV above the valence-band top and 3.14 eV below the conduction-band bottom. It takes more than one electron at once (negative U), and there the charge +3 lies 0.71 eV higher and +2 lies 0.26 eV higher. (+1/0) lies 2.39 eV above the valence-band top and 1.63 eV below the conduction-band bottom. No negative state was found to be stable in the gap.", "Counting from the valence-band top, the study from r²SCAN's energies, in the same gap, has (+4/+1) at 1.04 eV; (+1/0) at 2.74 eV.", "At a charge of +1, with three unpaired electrons and 92% of the atoms' spin on one Co, it has 5 O at 1.94 to 2.29 Å, where Li had 5 O at 1.94 to 2.29 Å. At a charge of 0, with four unpaired electrons and 68% of the atoms' spin on one Co, it has 5 O at 1.93 to 2.37 Å, where Li had 5 O at 1.94 to 2.29 Å. At a charge of +4, it has 6 O at 1.86 to 1.98 Å, where Li had 5 O at 1.94 to 2.29 Å, and lies 0.5 Å off the site, and one O atom has moved 1.1 Å towards the defect's site.", "At a charge of +4, HSE06 leaves a force of 0.9 eV/Å, net of any in the perfect cell, on an atom, so that state might gain up to some tenths of an eV by relaxing.", "Where Co has a partly filled d or f shell, its levels are less sure, since its structures and spins come from semilocal functionals, and a hybrid too can misplace such a shell. No run was made at a negative charge, since the search stops where PBEsol shows no level of the defect's own for more electrons, so such a state isn't ruled out.", "In r²SCAN another spin lay about as low at a charge of +4 and 0. The hybrid may not have been run with that spin, so such a charge may be more stable than it seems here.", "The remaining notes are on the crystal's structure and ground state.", "Learned potentials relaxed some other structures of this formula and put them higher, and DFT didn't calculate them, so one may still be lower."]}, "run_times": {"this_property": ["Our DFT code, r²SCAN single point (32 atoms, 24 k-points): 14 s on 4 vCPUs (Intel Xeon).", "Our DFT code, HSE06 single point (32 atoms, 45 k-points): 3.2 min on 16 vCPUs (Intel Xeon).", "Our DFT code, r²SCAN single point with band energies (32 atoms, 54 k-points, bands at 4 k-points): 7 s on 16 vCPUs (AMD EPYC).", "Our DFT code, r²SCAN DFPT Γ-point phonons, permittivity and Born charges with their ground state (32 atoms, 24 k-points, further k-points of its own for the field's response): 2.3 min on 16 vCPUs (Intel Xeon).", "pydefect, finite-size charge corrections, 35 runs: 2 to 4 s each on 4 vCPUs, summing to 96 s.", "Its runs, timed or not, include those on the perfect crystal, and the semilocal search for the defect's structures."]}}